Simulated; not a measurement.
{"formula": "LaYFe2Si2", "space_group": "P4mm", "property": "magnetocrystalline anisotropy and orbital moments", "method": {"name": "r²SCAN with spin–orbit coupling, in the projected form, by second variation, summed by tetrahedra, without the spins' canting", "program": "dft", "known_error": "On 20 ferromagnetic metals in our tests, given their measured structures and orders, it had the measured easy direction for 16 and the anisotropy constant within a factor of two for 10, but another order can reverse its sign. r²SCAN has no unique form for spins that can tilt. On 60 random magnets with small cells, in the DFT code but with smearing, older PAW data and coarser k-meshes, the spin–orbit part in its multicollinear form, which we trust less, differed from the projected form's by a median of 21%, and had the other sign for 6."}, "notes": ["In the calculated order, spins are opposed in half of the Fe–Fe pairs at 2.92 Å and in all at 4.13 Å. The real crystal's pattern can be another.", "The anisotropy is for 0 K, and includes the dipolar energy. We haven't tested the orbital moments against measurements.", "The remaining notes are on the crystal's structure and ground state.", "r²SCAN puts the magnetic metals Cr, Fe and Co too low in energy beside many of their compounds, so one that has been made can seem unstable, most of all where that element is among its competing phases.", "r²SCAN can give a metal moments that are too large, or that the real one lacks, and can choose the wrong order."], "caution": "The crystal's structure or ground state is in some doubt; see the notes after the results.", "structure": {"cell": {"a": 4.127, "c": 6.884}, "sites": [["La", "1a", 0, 0, 0], ["Y", "1b", 0.5, 0.5, 0.3636], ["Fe", "2c", 0.5, 0, 0.6643], ["Si", "1a", 0, 0, 0.4827], ["Si", "1b", 0.5, 0.5, 0.8437]], "relaxed_in": "r²SCAN", "starting_structure": "a calculated one from the Open Quantum Materials Database"}, "values": {"anisotropy_constant_MJ_per_m3": 0.17, "anisotropy_energy_meV_per_magnetic_atom": 0.063, "easy_axis": "[110]", "hard_axis": "c", "direction_is_clear_of_the_k_point_error": true, "orbital_moments_μB": {"spins along [110]": {"Fe": 0.069}, "spins along [1 −1 0]": {"Fe": 0.055}}}, "ground_state": {"method": "r²SCAN", "program": "dft", "energy_above_hull_meV_per_atom": 81, "magnetic_order": "antiferromagnetic"}, "notes_on_the_results": {"notes": ["Spin–orbit coupling is added to the collinear state by second variation. In r²SCAN the spin moments within atomic spheres are Fe ±2.36 μB.", "The easiest direction is [110]. Spins along [1 −1 0] cost 0.063 meV per magnetic atom more, and along c, the hardest, 0.123. The barrier between the first two is K = 0.173 MJ/m³, to within about 0.020 from the k-points and how they are summed. The order has less symmetry than the crystal, and these directions are for one of its domains.", "In meV per magnetic atom, the energy along [1 −1 0] less that along [110] is made of +0.127 from spin–orbit coupling in second variation with smearing, −0.003 from removing the smearing and −0.061 from the dipolar fields between the atoms (without a sample's shape). Half the change in each element's spin–orbit energy is La +0.057, Y +0.007, Fe +0.065, Si −0.001. That splits what two elements cause together equally between them, and would add up to the first part if second order were exact.", "Orbital moments are means over a site's atoms, projected on orthogonalised (Löwdin) atomic orbitals, in second variation, and positive where parallel to the atom's spin.", "The dipolar part is summed over the spin density of the run without spin–orbit coupling. It leaves out each atom's field on itself, taking an atom to be all the points that lie nearest to it. With touching spheres as the atoms, it would be −0.057 meV per magnetic atom, in place of −0.061.", "In its projected form, r²SCAN sees the spin density only along the direction that is being tested, so a tilt of the spins away from that direction has no exchange field. Symmetry lets the spins cant when they lie along some of these directions. The projected form leaves out the energy of that canting, which can exceed the whole anisotropy, and reverse its sign.", "The finest k-mesh has 1,728 points. The directions' energies are summed on it by tetrahedra, which have no smearing but converge more slowly with the k-mesh. The density, the spin and orbital moments and the elements' shares have a Gaussian smearing of 0.1 eV. The PAW data and the cutoff, of 561 eV, are the defaults of the DFT code.", "The remaining notes are on the crystal's structure and ground state.", "In its magnetic order, a distortion strains the crystal by up to 0.8%, which is averaged out in the structure that is given."]}, "run_times": {"this_property": ["r²SCAN single point (12 atoms, 216 k-points, spin-polarised): 55 s on 8 vCPUs (Intel Xeon).", "NumPy and SciPy, dipolar sum over the spin density: 7 s on 8 vCPUs (Intel Xeon).", "r²SCAN single point with force-theorem magnetic anisotropy, continued from the converged state (12 atoms, 216 k-points, 1,728-point k-mesh for the non-self-consistent bands, spin-polarised): 8.5 min on 8 vCPUs (Intel Xeon).", "Together these used 77 vCPU-minutes."]}}